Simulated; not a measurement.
{"material": "amorphous SiO₂/largely crystalline HfO₂ with an oxide layer of 50% Po and 50% Ti", "family": "dipole layers between amorphous silica and largely crystalline hafnia", "design": {"dopant": "Po", "codopant": "Ti", "share": 50}, "added_cations_1e14_per_cm2": {"Po": 3.63, "Ti": 3.63}, "method": "Learned potentials made this structure. NEP89 quenched the two films, and PET-MAD relaxed them, and then, with every mass set to 25 u, melted the middle of the stack at 5000 K, held it at 3200 K for 4.5 ps, cooled it to 1400 K in 9 ps and then to 100 K, and relaxed it. r²SCAN at 500 eV (PAW, Γ point, dipole correction) then relaxed it for up to 12 steps, towards 0.12 eV/Å. Atoms tagged 0 stayed where the potentials put them, and those tagged 2 moved as one body. The undoped stacks' and crystalline oxides' values were calculated beforehand in the DFT code, with the same PAW files. A threshold shift is the vacuum step of a blank, which is the same stack with a layer of HfO₂, less this stack's.", "check_against_measurements": "This method missed its check: for six elements, differences between mean shifts were 0.32 V off, where 0.25 was allowed and predicting no change gives 0.44. That supports a large change's direction, and not its size. The other quantities are unchecked. No measured shift was compared for Po. Measured with Ti alone, in other stacks: about +0.25 V for 1 nm of its oxide (Maeng et al., Applied Physics Letters 96, 082905, 2010).", "limits": "There is no silicon channel, gate metal or fixed charge, and the layer was put at the interface by hand. The potentials have no explicit long-range electrostatics. PET-MAD's energies favour large dipoles more than r²SCAN's do, so it probably exaggerates differences between layers. The slab's free faces can set its gap. The melt's height is fixed by an assumed volume for each oxide, which the added thickness mostly repeats.", "note": "This is one small glass. Its step scatters from glass to glass by 0.6 to 1.2 V, depending on the layer, so only the mean of many is a prediction. A state's shares are as the DFT code divides it among the atoms, and another division would give other shares.", "zero_of_the_shifts": "The blank only adds HfO₂ to HfO₂, which should shift nothing, yet its vacuum step lies 0.26 ± 0.05 V from that of the stack with no layer, for an unknown cause. So the zero of these shifts is unsure by about that much, and those from the blank were mostly more negative than the measured ones.", "threshold_shift_of_all_cells_V": {"mean": -0.823, "standard_error": 0.069, "cells": 125, "mean_from_the_stack_with_no_layer": -0.55}, "r2SCAN": {"vacuum_step_hafnia_less_silica_eV": -1.385, "slab_gap_eV": 3.059, "highest_filled_state_shares": {"Si": 0.0, "O": 0.94, "Hf": 0.04, "Po": 0.0, "Ti": 0.01}, "lowest_empty_state_shares": {"Si": 0.02, "O": 0.23, "Hf": 0.01, "Po": 0.07, "Ti": 0.68}, "threshold_shift_V": 0.012, "largest_force_left_eV_per_angstrom": 0.544, "dopants": {"Po": {"effective_coordination_number": 3.66, "oxygen_bond_angstrom": 2.071, "share_of_its_oxygens_on_Si": 0.6, "share_of_its_oxygens_on_Hf": 0.27}, "Ti": {"effective_coordination_number": 4.37, "oxygen_bond_angstrom": 1.869, "share_of_its_oxygens_on_Si": 0.28, "share_of_its_oxygens_on_Hf": 0.67}}, "Si_O_Si_bridges": 39, "oxygens_on_one_Si": 18, "O_O_bonds": 0}, "structure_from_the_learned_potentials": {"cell_angstrom": [10.5, 10.5, 29.0], "elements": "Si Si Si O Si O Si O O O O Si Si Si Si O O Si O Si Si O O Si O Si O O Si O O Si O Si O Si Si O Si Si Si O O O O O O O O Si O O O O Si O O O O O O O O O O O O O O O O O O Hf Hf O O O O O O O O O Hf O O O O O O O O Hf O O O Hf O Hf O O Hf O Hf Hf Hf O O O Hf O O Hf Hf O O Hf O O Hf Hf O O O Hf Hf O O Hf Hf O Hf O O O O Hf Hf O O Hf O O O Po O O O Ti Ti O O Ti O O Po Po O O O O Po Ti O O O O", "tags": "101111000111011101011101101001101000010001110000010101001001000001010111211112112111222122212111221211221122222222112222112121111211212112121221111111111111111111111111", "positions_angstrom": [[2.328, 6.025, 13.554], [4.583, 10.281, 6.172], [3.978, 6.203, 11.036], [0.811, 1.092, 10.781], [8.101, 9.334, 13.717], [8.222, 4.076, 10.158], [7.96, 3.932, 8.558], [3.571, 0.845, 5.415], [2.392, 4.998, 7.677], [1.736, 2.431, 12.856], [6.216, 6.878, 9.708], [7.37, 7.21, 10.802], [2.43, 1.911, 5.932], [1.612, 10.205, 10.447], [4.3, 3.319, 10.348], [2.921, 0.343, 9.66], [4.439, 0.126, 7.775], [1.366, 2.538, 11.254], [9.932, 1.533, 7.431], [9.101, 3.658, 11.446], [8.172, 0.77, 11.375], [4.657, 7.465, 11.748], [4.771, 2.489, 8.953], [9.47, 5.419, 16.793], [4.71, 4.871, 10.352], [3.667, 1.329, 8.577], [3.082, 6.653, 9.78], [2.744, 3.464, 5.503], [8.448, 7.494, 6.729], [0.995, 5.122, 13.655], [2.28, 9.591, 11.76], [3.612, 7.319, 6.46], [5.934, 2.344, 16.951], [7.721, 10.218, 5.991], [0.664, 5.128, 5.811], [2.115, 6.365, 8.508], [6.062, 6.389, 8.198], [8.625, 2.219, 12.003], [2.249, 4.91, 6.052], [8.604, 1.15, 8.284], [9.87, 1.815, 5.827], [3.203, 5.44, 12.295], [0.561, 9.088, 9.782], [8.968, 7.27, 10.444], [9.361, 3.34, 5.49], [0.924, 1.578, 5.362], [7.606, 2.42, 8.1], [9.434, 7.773, 8.007], [8.337, 8.736, 5.689], [10.178, 7.721, 9.42], [4.711, 6.505, 7.338], [4.942, 2.719, 11.733], [7.852, 10.403, 7.604], [6.569, 0.689, 11.278], [9.651, 4.77, 6.233], [9.295, 4.494, 7.806], [0.67, 6.454, 9.222], [6.132, 10.405, 5.646], [3.072, 6.178, 5.403], [9.016, 4.671, 12.732], [4.128, 8.732, 5.873], [7.008, 7.414, 7.423], [8.808, 6.131, 5.899], [6.715, 4.896, 8.188], [2.352, 7.602, 7.469], [2.017, 5.131, 19.772], [8.712, 0.802, 5.248], [6.064, 4.98, 17.163], [2.51, 1.845, 7.559], [8.806, 0.768, 9.85], [7.074, 6.178, 12.023], [0.17, 3.599, 11.028], [8.62, 1.718, 23.679], [8.705, 6.776, 19.61], [6.001, 1.394, 18.672], [6.898, 10.061, 19.095], [3.892, 9.388, 13.988], [8.589, 3.468, 21.724], [1.824, 8.588, 19.56], [9.616, 6.772, 17.689], [0.935, 8.704, 23.752], [1.818, 7.503, 13.199], [3.204, 3.628, 17.634], [7.038, 8.728, 11.184], [4.744, 5.206, 22.209], [8.623, 8.71, 23.688], [8.587, 10.457, 21.732], [3.185, 5.876, 14.93], [5.864, 3.459, 21.912], [3.374, 1.71, 23.691], [8.592, 6.968, 21.723], [9.847, 1.732, 20.093], [0.619, 6.962, 21.923], [8.67, 3.398, 19.595], [2.114, 1.776, 19.129], [9.801, 5.148, 20.113], [3.375, 8.701, 23.679], [7.333, 6.959, 23.305], [5.715, 9.443, 16.382], [10.0, 5.214, 22.21], [8.309, 1.439, 17.874], [4.575, 5.119, 19.992], [7.328, 3.463, 23.305], [3.34, 6.939, 21.731], [2.964, 6.883, 19.588], [2.922, 10.354, 19.587], [10.0, 8.709, 22.222], [3.334, 10.463, 21.734], [3.335, 3.45, 21.725], [3.373, 5.197, 23.685], [10.0, 1.711, 22.217], [0.933, 1.712, 23.747], [0.93, 5.212, 23.743], [7.331, 10.461, 23.313], [2.41, 5.189, 16.62], [4.422, 0.059, 18.319], [0.612, 3.461, 21.926], [2.084, 10.457, 23.322], [6.184, 8.707, 23.736], [0.613, 10.459, 21.939], [5.516, 8.768, 18.268], [3.091, 3.5, 19.677], [6.179, 5.21, 23.734], [6.458, 4.351, 14.237], [8.62, 5.218, 23.676], [0.801, 8.581, 17.59], [2.262, 1.659, 16.994], [5.599, 1.589, 14.202], [4.452, 6.987, 18.153], [2.083, 6.953, 23.316], [8.832, 0.052, 19.437], [7.178, 2.199, 19.995], [4.743, 1.711, 22.215], [8.498, 5.434, 15.473], [6.181, 1.716, 23.738], [2.249, 3.26, 15.429], [4.383, 8.709, 20.082], [4.751, 8.705, 22.212], [7.2, 3.606, 16.114], [5.859, 10.46, 21.928], [9.722, 9.881, 17.708], [2.084, 3.457, 23.314], [5.865, 6.956, 21.914], [6.952, 7.378, 18.734], [8.545, 2.306, 15.388], [0.511, 3.274, 14.395], [3.538, 0.801, 15.774], [8.775, 10.171, 12.456], [0.454, 1.464, 16.121], [7.93, 5.876, 13.578], [9.171, 0.835, 16.306], [7.338, 5.098, 19.705], [2.681, 3.045, 10.428], [4.984, 10.463, 15.105], [8.376, 7.701, 13.73], [0.433, 4.848, 16.34], [5.311, 9.545, 11.857], [1.835, 9.392, 13.882], [9.526, 8.642, 20.034], [8.737, 4.173, 17.595], [1.926, 6.775, 17.709], [4.536, 1.898, 20.068], [4.711, 3.287, 13.681], [5.897, 5.725, 18.718], [6.422, 9.554, 13.673], [8.646, 10.022, 15.081], [1.938, 10.239, 17.713], [1.168, 8.509, 15.688]]}, "structure_after_r2SCAN": {"cell_angstrom": [10.5, 10.5, 29.0], "elements": "Si Si Si O Si O Si O O O O Si Si Si Si O O Si O Si Si O O Si O Si O O Si O O Si O Si O Si Si O Si Si Si O O O O O O O O Si O O O O Si O O O O O O O O O O O O O O O O O O Hf Hf O O O O O O O O O Hf O O O O O O O O Hf O O O Hf O Hf O O Hf O Hf Hf Hf O O O Hf O O Hf Hf O O Hf O O Hf Hf O O O Hf Hf O O Hf Hf O Hf O O O O Hf Hf O O Hf O O O Po O O O Ti Ti O O Ti O O Po Po O O O O Po Ti O O O O", "tags": "101111000111011101011101101001101000010001110000010101001001000001010111211112112111222122212111221211221122222222112222112121111211212112121221111111111111111111111111", "positions_angstrom": [[2.369, 6.058, 13.588], [4.583, 10.281, 6.172], [3.988, 6.219, 11.034], [0.828, 1.067, 10.773], [8.145, 9.34, 13.637], [8.233, 4.082, 10.153], [7.96, 3.932, 8.558], [3.571, 0.845, 5.415], [2.392, 4.998, 7.677], [1.714, 2.373, 12.868], [6.235, 6.862, 9.704], [7.385, 7.213, 10.785], [2.43, 1.911, 5.932], [1.622, 10.187, 10.41], [4.313, 3.332, 10.351], [2.934, 0.337, 9.648], [4.439, 0.126, 7.775], [1.381, 2.508, 11.265], [9.932, 1.533, 7.431], [9.13, 3.664, 11.423], [8.189, 0.802, 11.339], [4.675, 7.522, 11.657], [4.771, 2.489, 8.953], [9.556, 5.592, 16.718], [4.684, 4.893, 10.306], [3.667, 1.329, 8.577], [3.051, 6.658, 9.799], [2.744, 3.464, 5.503], [8.448, 7.494, 6.729], [1.04, 5.15, 13.542], [2.325, 9.562, 11.695], [3.612, 7.319, 6.46], [5.899, 2.374, 16.521], [7.721, 10.218, 5.991], [0.664, 5.128, 5.811], [2.115, 6.365, 8.508], [6.062, 6.389, 8.198], [8.642, 2.237, 11.994], [2.249, 4.91, 6.052], [8.604, 1.15, 8.284], [9.87, 1.815, 5.827], [3.317, 5.495, 12.366], [0.56, 9.078, 9.758], [8.986, 7.246, 10.447], [9.361, 3.34, 5.49], [0.924, 1.578, 5.362], [7.606, 2.42, 8.1], [9.434, 7.773, 8.007], [8.337, 8.736, 5.689], [10.18, 7.705, 9.414], [4.711, 6.505, 7.338], [4.979, 2.804, 11.749], [7.852, 10.403, 7.604], [6.591, 0.711, 11.219], [9.651, 4.77, 6.233], [9.295, 4.494, 7.806], [0.662, 6.438, 9.203], [6.132, 10.405, 5.646], [3.072, 6.178, 5.403], [9.057, 4.706, 12.683], [4.128, 8.732, 5.873], [7.008, 7.414, 7.423], [8.808, 6.131, 5.899], [6.715, 4.896, 8.188], [2.352, 7.602, 7.469], [2.132, 5.245, 19.06], [8.712, 0.802, 5.248], [6.198, 4.956, 17.23], [2.51, 1.845, 7.559], [8.847, 0.788, 9.835], [7.063, 6.214, 12.033], [0.196, 3.576, 11.013], [8.627, 1.957, 23.548], [8.753, 7.055, 19.494], [5.998, 1.608, 18.38], [6.874, 10.324, 19.02], [3.949, 9.314, 13.966], [8.597, 3.708, 21.594], [1.844, 8.748, 19.494], [9.667, 6.973, 17.578], [0.942, 8.943, 23.622], [1.857, 7.544, 13.25], [3.467, 3.563, 17.508], [7.06, 8.748, 11.101], [4.751, 5.445, 22.078], [8.63, 8.949, 23.558], [8.594, 10.696, 21.602], [3.139, 5.908, 15.014], [5.871, 3.698, 21.782], [3.381, 1.95, 23.56], [8.6, 7.207, 21.593], [9.789, 1.975, 19.931], [0.627, 7.201, 21.793], [8.728, 3.721, 19.522], [2.109, 1.903, 19.031], [9.904, 5.443, 19.992], [3.383, 8.94, 23.548], [7.341, 7.198, 23.174], [5.844, 9.578, 16.303], [10.007, 5.453, 22.08], [8.182, 1.537, 17.571], [4.601, 5.357, 19.916], [7.336, 3.703, 23.174], [3.348, 7.179, 21.6], [3.029, 7.08, 19.4], [2.941, 10.499, 19.467], [10.007, 8.948, 22.091], [3.342, 10.702, 21.604], [3.342, 3.689, 21.594], [3.381, 5.436, 23.554], [10.008, 1.951, 22.086], [0.94, 1.951, 23.617], [0.938, 5.451, 23.612], [7.338, 10.7, 23.182], [2.465, 5.259, 16.754], [4.408, 0.268, 18.13], [0.619, 3.701, 21.796], [2.092, 10.696, 23.192], [6.192, 8.946, 23.606], [0.62, 10.698, 21.808], [5.577, 8.962, 18.17], [3.177, 3.559, 19.506], [6.186, 5.449, 23.604], [6.544, 4.288, 14.226], [8.628, 5.457, 23.545], [0.82, 8.744, 17.467], [2.381, 1.734, 16.845], [5.683, 1.411, 13.909], [4.555, 7.154, 18.035], [2.09, 7.192, 23.185], [8.819, 0.29, 19.275], [7.112, 2.649, 19.593], [4.75, 1.95, 22.084], [8.563, 5.547, 15.416], [6.188, 1.956, 23.607], [2.27, 3.371, 15.433], [4.413, 8.932, 19.937], [4.759, 8.944, 22.082], [7.355, 3.627, 16.076], [5.866, 10.7, 21.798], [9.754, 10.122, 17.615], [2.091, 3.697, 23.183], [5.873, 7.195, 21.784], [7.026, 7.597, 18.565], [8.706, 2.434, 15.202], [0.548, 3.338, 14.365], [3.55, 0.877, 15.509], [8.806, 10.186, 12.39], [0.541, 1.53, 15.985], [8.017, 5.93, 13.528], [9.233, 0.906, 16.138], [7.425, 5.426, 19.703], [2.701, 3.023, 10.457], [5.034, 10.47, 14.981], [8.513, 7.734, 13.636], [0.521, 5.035, 16.315], [5.375, 9.551, 11.788], [1.91, 9.451, 13.819], [9.543, 8.915, 19.905], [8.864, 4.329, 17.534], [2.08, 7.129, 17.481], [4.593, 2.071, 19.923], [4.833, 3.183, 13.72], [5.972, 5.903, 18.663], [6.468, 9.452, 13.599], [8.659, 10.077, 14.985], [1.998, 10.349, 17.589], [1.011, 8.744, 15.547]]}, "run_times": ["melt and quench of 2 cells with the learned potential PET-MAD, 64 runs (168 atoms): 2,137 to 4,847 s each on 4 vCPUs (AMD EPYC, Intel Xeon).", "r²SCAN relaxation, 127 runs (168 atoms): 443 to 2,405 s each on 16 vCPUs (AMD EPYC, Intel Xeon).", "HSE06 single point, 4 runs (168 atoms): 873 to 1,854 s each on 16 vCPUs (AMD EPYC, Intel Xeon)."]}